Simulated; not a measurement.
{"series": "The ions of BHₙMe, in the gas", "what_changes": "the number of H ligands, n", "about": "These values are gathered from the members' own records, and the series may have further members that aren't given here. A pair of members is compared in the methods that have both. The methods disagree on it if two put it in opposite orders, each by more than any stated margin, and it's otherwise too close to tell if one is within that margin. Signs are counted likewise. A percentage is null where the mean size is within the margin. Agreement between methods doesn't show that they're right.", "quantities": [{"quantity": "the vertical ionisation energy, in eV", "methods_and_checks": ["Single points in PySCF, in a triple-zeta basis with diffuse functions (quadruple zeta for CCSD(T)), on ωB97X-D3(BJ) structures, with a shared spin–orbit shift and, unless the value is vertical, zero-point energy. A member may never have been made. The check that follows covers only the members that are marked as within it. On 58 measured vertical ionisation energies of main-group molecules (all closed-shell, and mostly halides, hydrides and organics), ωB97M-V is off by a mean of 0.14 eV (1.3%), which passes the limit of 3% that was set beforehand, as do its trends."], "members": [{"member": "BMe", "note": "It's within the check.", "ωB97M-V": 8.85, "PBE0-D3(BJ)": 8.6, "r²SCAN-D4": 8.42, "B2GP-PLYP-D3(BJ)": 8.67, "CCSD(T)": 8.91}, {"member": "BHMe", "ωB97M-V": 7.88, "PBE0-D3(BJ)": 8.11, "r²SCAN-D4": 8.17, "B2GP-PLYP-D3(BJ)": 7.99, "CCSD(T)": 7.99}, {"member": "BH2Me", "note": "It's within the check.", "ωB97M-V": 11.89, "PBE0-D3(BJ)": 11.67, "r²SCAN-D4": 11.49, "B2GP-PLYP-D3(BJ)": 11.93, "CCSD(T)": 12.13}], "agreement": {"margin": 0.05, "all methods": {"on_each_member's_sign": {"agree": 3, "disagree": 0}, "on_each_pair's_order": {"agree": 3, "disagree": 0}}, "PBE0-D3(BJ) against ωB97M-V": {"on_each_member's_sign": {"agree": 3, "disagree": 0}, "on_each_pair's_order": {"agree": 3, "disagree": 0}, "mean_difference": -0.08, "mean_absolute_difference_as_percent_of_the_mean_size": 2.4, "mean_absolute_difference_in_changes_between_members_as_percent_of_their_mean_size": 12.0}, "r²SCAN-D4 against ωB97M-V": {"on_each_member's_sign": {"agree": 3, "disagree": 0}, "on_each_pair's_order": {"agree": 3, "disagree": 0}, "mean_difference": -0.18, "mean_absolute_difference_as_percent_of_the_mean_size": 3.9, "mean_absolute_difference_in_changes_between_members_as_percent_of_their_mean_size": 18.0}, "B2GP-PLYP-D3(BJ) against ωB97M-V": {"on_each_member's_sign": {"agree": 3, "disagree": 0}, "on_each_pair's_order": {"agree": 3, "disagree": 0}, "mean_difference": -0.01, "mean_absolute_difference_as_percent_of_the_mean_size": 1.2, "mean_absolute_difference_in_changes_between_members_as_percent_of_their_mean_size": 7.2}, "CCSD(T) against ωB97M-V": {"on_each_member's_sign": {"agree": 3, "disagree": 0}, "on_each_pair's_order": {"agree": 3, "disagree": 0}, "mean_difference": 0.137, "mean_absolute_difference_as_percent_of_the_mean_size": 1.4, "mean_absolute_difference_in_changes_between_members_as_percent_of_their_mean_size": 4.5}}}, {"quantity": "the adiabatic ionisation energy, in eV", "methods_and_checks": ["Single points in PySCF, in a triple-zeta basis with diffuse functions (quadruple zeta for CCSD(T)), on ωB97X-D3(BJ) structures, with a shared spin–orbit shift and, unless the value is vertical, zero-point energy. A member may never have been made. Each ion has the lowest form that any start reached. Other isomers weren't searched for, and may lie lower. The check that follows covers only the members that are marked as within it. On 34 measured adiabatic ionisation energies of main-group molecules (mostly small hydrides, halides and alkyls, and none of Ga, In, Sn or Zn), ωB97M-V is off by a mean of 0.16 eV (1.6%), which passes the limit of 3% that was set beforehand, as do its trends."], "members": [{"member": "BMe", "note": "It's within the check.", "ωB97M-V": 8.79, "PBE0-D3(BJ)": 8.53, "r²SCAN-D4": 8.35, "B2GP-PLYP-D3(BJ)": 8.61, "CCSD(T)": 8.87}, {"member": "BHMe", "note": "It's within the check.", "ωB97M-V": 6.84, "PBE0-D3(BJ)": 7.07, "r²SCAN-D4": 7.13, "B2GP-PLYP-D3(BJ)": 6.94, "CCSD(T)": 6.98}, {"member": "BH2Me", "note": "It's within the check.", "ωB97M-V": 10.82, "PBE0-D3(BJ)": 10.69, "r²SCAN-D4": 10.59, "B2GP-PLYP-D3(BJ)": 10.83, "CCSD(T)": 10.95}], "agreement": {"margin": 0.05, "all methods": {"on_each_member's_sign": {"agree": 3, "disagree": 0}, "on_each_pair's_order": {"agree": 3, "disagree": 0}}, "PBE0-D3(BJ) against ωB97M-V": {"on_each_member's_sign": {"agree": 3, "disagree": 0}, "on_each_pair's_order": {"agree": 3, "disagree": 0}, "mean_difference": -0.0533, "mean_absolute_difference_as_percent_of_the_mean_size": 2.3, "mean_absolute_difference_in_changes_between_members_as_percent_of_their_mean_size": 12.3}, "r²SCAN-D4 against ωB97M-V": {"on_each_member's_sign": {"agree": 3, "disagree": 0}, "on_each_pair's_order": {"agree": 3, "disagree": 0}, "mean_difference": -0.127, "mean_absolute_difference_as_percent_of_the_mean_size": 3.6, "mean_absolute_difference_in_changes_between_members_as_percent_of_their_mean_size": 18.3}, "B2GP-PLYP-D3(BJ) against ωB97M-V": {"on_each_member's_sign": {"agree": 3, "disagree": 0}, "on_each_pair's_order": {"agree": 3, "disagree": 0}, "mean_difference": -0.0233, "mean_absolute_difference_as_percent_of_the_mean_size": 1.1, "mean_absolute_difference_in_changes_between_members_as_percent_of_their_mean_size": 7.0}, "CCSD(T) against ωB97M-V": {"on_each_member's_sign": {"agree": 3, "disagree": 0}, "on_each_pair's_order": {"agree": 3, "disagree": 0}, "mean_difference": 0.117, "mean_absolute_difference_as_percent_of_the_mean_size": 1.3, "mean_absolute_difference_in_changes_between_members_as_percent_of_their_mean_size": 1.5}}}, {"quantity": "the peak of the total cross section for ionisation by electrons, in Å²", "methods_and_checks": ["The binary-encounter-Bethe (BEB) model, on PySCF's Hartree–Fock orbitals with its threshold moved to DFT's ionisation energy, or on G₀W₀'s levels from ωB97X-D3(BJ). Both have core potentials beyond Ne. On 13 measured peak cross sections of main-group molecules (etchants, CO2 and halides of Si, Ga, Ge and Sn), BEB on Hartree–Fock's levels is off by a mean of 1.54 Å² (20.6%), and it misses the limits that were set beforehand (20% in values, 50% in their differences, and 85% of those with the right sign). On those 13, BEB on G₀W₀'s levels is off by 22.7%, and misses the limits too. On 7 more (alcohols, oxides of nitrogen and C2H2), which are too few to judge, the two are off by 12.5% and 20.6%, or 16.1% and 19.5% with a rough value for SiMe4."], "members": [{"member": "BMe", "BEB on Hartree–Fock's levels": 5.25, "BEB on G₀W₀'s levels": 5.44}, {"member": "BHMe", "BEB on Hartree–Fock's levels": 5.6, "BEB on G₀W₀'s levels": 5.86}, {"member": "BH2Me", "BEB on Hartree–Fock's levels": 5.69, "BEB on G₀W₀'s levels": 5.97}], "agreement": {"BEB on G₀W₀'s levels against BEB on Hartree–Fock's levels": {"on_each_member's_sign": {"agree": 3, "disagree": 0}, "on_each_pair's_order": {"agree": 3, "disagree": 0}, "mean_difference": 0.243, "mean_absolute_difference_as_percent_of_the_mean_size": 4.4, "mean_absolute_difference_in_changes_between_members_as_percent_of_their_mean_size": 20.5}}}, {"quantity": "the mean static electronic polarisability, in Å³", "methods_and_checks": ["ωB97M-V without its VV10 term, in PySCF, with all electrons in x2c-TZVPPall and diffuse functions. The polarisability is the electronic part alone, from the dipole in small static fields. The check that follows covers only the members that are marked as within it. On 16 measured polarisabilities (of hydrides, halides, three metallocenes and OsO4), ωB97M-V is off by a mean of 0.31 Å³ (3.6%), which passes the limit of 6% that was set beforehand, as do its trends."], "members": [{"member": "BMe", "ωB97M-V": 5.38}, {"member": "BHMe", "ωB97M-V": 5.02}, {"member": "BH2Me", "ωB97M-V": 4.43}]}]}